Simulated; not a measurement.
{"formula": "CsV4S8", "space_group": "C2", "property": "orbital make-up of the electronic states", "method": {"name": "r²SCAN, with Löwdin's projections of the states", "program": "our DFT code", "known_error": "In our tests on 61 crystals, our DFT code and VASP agreed within 0.05 eV on a centre and 1 point on a share nine times in ten, but another choice of orbitals often changes a share by 10 to 60% of itself, and typically moves a centre by 0.1 eV, or by 0.3 for an early metal's d and 0.7 for a metal's p."}, "notes": ["Our DFT code projects the states on free atoms' orbitals, made orthogonal by Löwdin's method, and our own script averages over energy, so counts and shares are approximate.", "A shell's centre is the mean energy of the middle 80% of its filled states, over all its element's atoms, and its marks are the means around their 10% and 90% points. Its count includes its share of the bonds, so a formally empty shell has one too.", "Energies are from the valence-band top, and states are counted down to −17 eV. A shell may have gaps between its marks, so its centre is a mean and needn't be a level. Weight in a distant band can pull a mark far out, and the centre too.", "The shares of the highest filled and the lowest empty state are means over any states that are degenerate with them. Those within 0.3 eV can differ, since a flatter band nearby can outweigh that state.", "The rest of the states lies in shells that aren't named, such as most elements' outer s, or in no orbital, as between the atoms. Most metals' empty p shells aren't projected on, so their neighbours' counts and shares take in part of that weight.", "The empty d shell of Cs isn't projected on, so the other atoms' shares take in part of that weight.", "These states are calculated without spin–orbit coupling, which would split Cs 5p.", "The remaining notes are on the crystal's structure and ground state.", "r²SCAN can choose the wrong magnetic order, or give one to a crystal that really has none."], "caution": "The crystal's structure or ground state is in some doubt; see the notes after the results.", "structure": {"cell": {"a": 11.599, "b": 6.67, "c": 9.542, "beta": 114.41}, "sites": [["Cs", "2a", 0, 0, 0], ["V", "2b", 0, 0.4563, 0.5], ["V", "2b", 0, 0.9139, 0.5], ["V", "4c", 0.2373, 0.6893, 0.5129], ["S", "4c", 0.0255, 0.6836, 0.3288], ["S", "4c", 0.0374, 0.1851, 0.3545], ["S", "4c", 0.2198, 0.4241, 0.6586], ["S", "4c", 0.2208, 0.9351, 0.6638]], "relaxed_in": "r²SCAN", "starting_structure": "a calculated one from the Alexandria database"}, "values": {"filled_shells": {"Cs 5p": {"electrons_per_atom": 6.0, "centre_eV": -8.53, "lower_mark_eV": -8.6, "upper_mark_eV": -8.5}, "V 3d": {"electrons_per_atom": 3.7, "centre_eV": -2.5, "lower_mark_eV": -6.2, "upper_mark_eV": -0.3}, "S 3p": {"electrons_per_atom": 4.6, "centre_eV": -3.11, "lower_mark_eV": -4.9, "upper_mark_eV": -1.2}}, "shares_within_0.3_eV_of_the_valence_band_top_percent": {"V 3d": 71, "S 3p": 26, "the rest": 3}, "shares_within_0.3_eV_of_the_conduction_band_bottom_percent": {"V 3d": 63, "S 3p": 35, "the rest": 2}, "shares_of_the_highest_filled_state_percent": {"V 3d": 52, "S 3p": 45, "the rest": 3}, "shares_of_the_lowest_empty_state_percent": {"S 3p": 59, "V 3d": 37, "the rest": 4}, "other_spins_edge_below_the_valence_band_top_eV": 0.08, "other_spins_edge_above_the_conduction_band_bottom_eV": 0.46, "top_and_bottom_have_opposite_spins": false}, "ground_state": {"method": "r²SCAN", "program": "our DFT code", "energy_above_hull_meV_per_atom": 0, "magnetic_order": "ferromagnetic", "kind_of_order_is_decided_in_this_method": false}, "notes_on_the_results": {"notes": ["The highest energy at which Cs 5p holds most of the states is −8.43 eV, and the next band begins 2.60 eV above that.", "The remaining notes are on the crystal's structure and ground state.", "The crystal's relaxation began in space group R-3m with 13 atoms in the primitive cell, and didn't keep that symmetry.", "The magnetic order is undecided, since an order that lay near or below parallel spins in rougher runs has no final run on this structure.", "Calculated moments can open a gap as narrow as this crystal's in one that is really a metal, as r²SCAN's do in TaSe₂, though a real gap may also be wider."]}, "run_times": {"this_property": ["Our DFT code, r²SCAN single point with density of states (26 atoms, 60 k-points, 378-point k-mesh for the density of states, spin-polarised): 18 min on 16 vCPUs (Intel Xeon)."]}}